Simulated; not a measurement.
{"formula": "KCa2ReN4", "space_group": "Pmn2_1", "property": "band gap", "method": {"name": "HSE06, without phonons or spin–orbit coupling, but for the values that name the coupling", "program": "dft", "known_error": "In our tests on 150 semiconductors to which it gave 1 to 4 eV, HSE06 missed the measured gap by 0.3 eV on average, and was up to about 1 eV too narrow in ionic ones."}, "notes": ["HSE06's band edges were sought on its k-mesh, at points where the ground state's bands lie at or near their edges, and where its own levels pointed to a narrower gap. So a place that symmetry doesn't fix is usually taken from those bands, and is only rough.", "The change that spin–orbit coupling makes to the gap is from HSE06 made self-consistent with it.", "Coordinates of k are in the reciprocal axes of the conventional cell."], "values": {"band_gap_eV": 3.97, "gap_type": "indirect", "valence_top_at": "Γ", "conduction_bottom_at": "near k = (0, 0.47, 0.4)", "least_direct_gap_eV": 4.11, "least_direct_gap_at": "near k = (0, 0.15, 0)", "band_gap_with_spin_orbit_eV": 3.96, "least_direct_gap_with_spin_orbit_eV": 4.09}, "structure": {"cell": {"a": 8.341, "b": 5.901, "c": 5.7}, "sites": [["K", "2a", 0, 0.2081, 0], ["Ca", "4b", 0.2475, 0.3015, 0.486], ["Re", "2a", 0, 0.803, 0.4642], ["N", "2a", 0, 0.1074, 0.5123], ["N", "2a", 0, 0.7581, 0.1501], ["N", "4b", 0.1825, 0.6783, 0.5838]], "relaxed_in": "r²SCAN", "starting_structure": "a calculated one from the Alexandria database"}, "ground_state": {"method": "r²SCAN", "program": "dft", "energy_above_hull_meV_per_atom": 0, "band_gap_eV": 3.22, "band_gap_with_spin_orbit_eV": 3.21, "magnetic_order": "none"}, "run_times": {"this_property": ["HSE06 single point with band energies, 2 runs (16 atoms): 13 s (18 k-points, bands at 3 k-points) and 17 s (24 k-points, bands at 10 k-points) on 16 vCPUs (AMD EPYC).", "HSE06+SOC single point with band energies (16 atoms, 18 k-points, bands at 3 k-points): 97 s on 16 vCPUs (AMD EPYC).", "Together these used 34 vCPU-minutes."]}}